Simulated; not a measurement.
{"material": "amorphous Hf₆₁Ba₂₇W₁₂ oxide", "family": "optical oxide films and glasses", "design": {"base": "Hf", "second": "W", "second_percent": 12, "third": "Ba", "third_percent": 27, "fourth": null, "fourth_percent": 0}, "nominal_atomic_percent": {"Ba": 9.47, "Hf": 21.4, "O": 64.91, "W": 4.21}, "method": "The learned potential PET-MAD-S 1.6 cooled 6 melts of about 99 atoms (starting temperature 4400 to 4500 K) at 97 to 99 K/ps, with its pressure corrected to DFT's, to 45% of their starting temperature, and then to 300 K in a few ps. r²SCAN+rVV10 then relaxed each glass's atoms and volume at 0 K. Springs kept the hot anions from pairing. So fast a quench leaves more disorder than a real glass has, and the composition may really crystallise or unmix. VASP then calculated the cells in r²SCAN+rVV10 at one k-point, without spin. A cell counts as relaxed if no force is over 0.15 eV/Å. A learned potential proposes how the ions follow a strain or a field, and directions in which it slides are pinned. That can leave one cell's modulus a fifth too high. The moduli are Voigt's averages, an upper bound. Neighbours are counted within 1.32 times the cation's usual distance to its three nearest anions, and their means are over the cations. The mean bond length averages each kind of bond's median. The formation energy is from the elements' crystals and molecules, whose runs had their own cutoff and k-meshes, with no correction. The electrons' responses are plain r²SCAN's. The spectrum is of independent electrons on a finer mesh, with the empty bands raised by HSE06's shift. Tauc's line is fitted where α is 30,000 to 200,000 per cm, and no gap is given where it ends well below the cells' lowest transitions. The index is at 633 nm, from ε∞ in a finite field, with that spectrum's dispersion.", "check_against_measurements": {"summary": "Against measurements on dense films and bulk glasses of oxides and oxynitrides, this method's mean error, and its root-mean-square error in a change, were: density 1% low and 5% (45 cases); Young's modulus 18% low and 21% (29 cases); index 1% high and 3% (34 cases); dielectric constant κ 3% low and 37% (76 cases); Tauc gap 13% low and 23% (31 cases, and 1 with no value). Over amorphous materials of all sorts, they were 1% high and 2% for 50 bond lengths, and 1% high and 13% for 53 coordination numbers. No formation energy or thermal conductivity was compared.", "properties": {"density": {"bar": "met", "least_change_taken_as_resolved": "12%"}, "Young's modulus": {"bar": "missed, with an error in a change of 21% (23% among films), against a bar of 11% and 64% for predicting no change", "least_change_taken_as_resolved": "26%"}, "refractive index": {"bar": "missed, with an error in a change of 4.1% among films, against a bar of 3.5% and 19% for predicting no change", "least_change_taken_as_resolved": "7%"}, "dielectric constant κ": {"bar": "missed, with an error in a change of 37% (45% among films), against a bar of 15% and 90% for predicting no change", "least_change_taken_as_resolved": "57%"}, "Tauc gap": {"bar": "missed, with an error in a change of 23%, against a bar of 9% and 39% for predicting no change", "least_change_taken_as_resolved": "26%"}, "mean bond length": {"bar": "missed, with an error in a change of 2.7% among films, against a bar of 2% and 22% for predicting no change", "least_change_taken_as_resolved": "4%"}, "mean coordination number": {"bar": "missed, with an error in a change of 13% (15% among films), against a bar of 10% and 69% for predicting no change", "least_change_taken_as_resolved": "17%"}}}, "density_g_per_cm3": {"mean": 7.556, "standard_error": 0.059, "cells": 6}, "youngs_modulus_gpa": {"mean": 79.808, "standard_error": 1.568, "cells": 6}, "refractive_index": {"mean": 1.944, "standard_error": 0.004, "cells": 4}, "static_dielectric_constant": {"mean": 14.016, "standard_error": 0.225, "cells": 4}, "tauc_gap_ev": {"mean": 4.529, "standard_error": 0.072, "cells": 4}, "mean_coordination": {"mean": 6.457, "standard_error": 0.076, "cells": 6}, "mean_bond_length_angstrom": {"mean": 2.301, "standard_error": 0.006, "cells": 6}, "formation_energy_ev_per_atom": {"mean": -3.423, "standard_error": 0.007, "cells": 6}, "reuss_lower_bound_on_youngs_modulus_gpa": 72.522, "neighbours": {"Ba": {"O": {"number": 8.054, "median_distance_angstrom": 2.799}}, "Hf": {"O": {"number": 5.984, "median_distance_angstrom": 2.081}}, "O": {"Ba": {"number": 1.171, "median_distance_angstrom": 2.799}, "Hf": {"number": 1.974, "median_distance_angstrom": 2.081}, "W": {"number": 0.343, "median_distance_angstrom": 1.866}}, "W": {"O": {"number": 5.28, "median_distance_angstrom": 1.866}}}, "spectrum": {"note": "Near and below the gap it includes the defect states that so fast a quench leaves.", "photon_energy_ev": [3.5, 4.0, 4.5, 5.0, 5.5, 6.0, 6.5, 7.0, 7.5], "epsilon_2": [0.0, 0.009, 0.061, 0.222, 0.602, 1.325, 1.921, 2.501, 3.571]}, "notes_on_the_results": {"remarks": ["HSE06's highest filled and lowest empty levels at Γ, which may be a defect's, lie 4.10, 4.06, 3.99, 3.49 eV apart in the cells. It puts the six levels on each side of the gap 1.06 eV further apart, on average, than r²SCAN does.", "Tauc's line is fitted to the cells' mean r²SCAN spectrum of independent electrons, raised by that much, where α is 30,000 to 200,000 cm⁻¹. α first reaches 10,000 cm⁻¹ at 4.70 eV and 100,000 cm⁻¹ at 5.70 eV.", "The cells' own indices are 1.934, 1.939, 1.948, 1.953, and those cells' mean density is 7.477 g/cm³."]}, "run_times": ["melt and quench on the learned potential PET-MAD-S 1.6 (with VASP's single points, to correct its pressure), 6 runs (97 to 102 atoms): 3,975 to 13,395 s each on 4 vCPUs (AMD EPYC, Intel Xeon).", "r²SCAN+rVV10 relaxation in VASP, 6 runs (97 to 102 atoms): 568 to 3,973 s each on 16 vCPUs (AMD EPYC).", "r²SCAN response to a field in VASP, 4 runs (97 to 99 atoms): 1,523 to 4,373 s each on 16 vCPUs (AMD EPYC, Intel Xeon).", "r²SCAN+rVV10 force constants in VASP, 4 runs (97 to 99 atoms): 928 to 1,326 s each on 16 vCPUs (AMD EPYC).", "r²SCAN+rVV10 elastic constants in VASP, 6 runs (97 to 102 atoms): 1,089 to 1,739 s each on 16 vCPUs (AMD EPYC, Intel Xeon).", "HSE06 levels in VASP, 4 runs (97 to 99 atoms): 344 to 431 s each on 16 vCPUs (AMD EPYC, Intel Xeon).", "r²SCAN optical spectrum in VASP, 4 runs (97 to 99 atoms): 562 to 1,301 s each on 16 vCPUs (AMD EPYC, Intel Xeon)."]}